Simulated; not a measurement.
{"formula": "Fe2Ni2Pd3", "space_group": "C2/m", "property": "Bader charges", "method": {"name": "r²SCAN, with Bader's analysis of the density", "program": "our DFT code", "known_error": "In our tests on over 100 crystals, our DFT code's and VASP's mean charges of an element differed by 0.01 e in the median, and by about 0.3 e at most, in perchlorates, where our DFT code's match a calculation with all the electrons."}, "notes": ["A Bader charge is not an oxidation state: in a salt it's usually smaller, and in an alloy it also counts how the atoms share the space.", "Our own script averages the atoms' charges, and gives any maximum of the density on a bond between two like atoms of a non-metal or metalloid to those atoms.", "Electrons between the atoms, as in an electride, count as an atom's unless the density has a maximum there.", "The remaining notes are on the crystal's structure and ground state.", "r²SCAN puts the magnetic metals Cr, Fe and Co too low in energy beside many of their compounds, so one that has been made can seem unstable, most of all where that element is among its competing phases.", "r²SCAN can give a metal moments that are too large, or that the real one lacks, and can choose the wrong order."], "values": {"mean_charges_e": {"Fe": 0.68, "Ni": 0.02, "Pd": -0.47}, "mean_basin_volumes_Å3": {"Fe": 10.6, "Ni": 11.4, "Pd": 15.8}}, "structure": {"cell": {"a": 8.248, "b": 3.811, "c": 5.919, "beta": 100.52}, "sites": [["Fe", "4i", 0.2926, 0, 0.8284], ["Ni", "4i", 0.1442, 0, 0.4357], ["Pd", "2a", 0, 0, 0], ["Pd", "4i", 0.416, 0, 0.2797]], "relaxed_in": "r²SCAN", "starting_structure": "a calculated one from the Alexandria database"}, "ground_state": {"method": "r²SCAN", "program": "our DFT code", "energy_above_hull_meV_per_atom": 74, "magnetic_order": "ferromagnetic"}, "run_times": {"this_property": ["Our DFT code, r²SCAN single point with Bader charges (7 atoms, 980 k-points, spin-polarised): 77 s on 16 vCPUs (AMD EPYC)."]}}